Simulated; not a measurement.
{"formula": "Rb2MnSnO4", "space_group": "I-4", "property": "electric field gradients and quadrupole couplings", "method": {"name": "r²SCAN+U (U = 1.7 eV on Mn)", "program": "dft", "known_error": "In our tests on 74 crystals, none a known magnet or with a U, 83 quadrupole couplings lay typically 10% from the measured ones, but small ones can be far off, and in four salts with nearly degenerate d orbitals Fe's Mössbauer splittings were mostly 1.6 to 3 times too large."}, "notes": ["The gradients are for atoms at rest. Vzz is the tensor's principal value of largest size. A coupling is the size of eQVzz/h, for the isotope's tabulated quadrupole moment Q (Stone, IAEA, INDC(NDS)-0833, 2021). A site's number counts its element's sites in the structure's order.", "Spin–orbit coupling is left out, which can move the gradients at and beside Sn. In our tests it moved some heavy elements' by next to nothing, and Bi's in Bi₂Se₃ by over half.", "The gradients are those of the magnetic state, whose order, uneven filling of the orbitals or slight distortion can give a site a gradient or an asymmetry that the structure's symmetry forbids. Where it makes a site's atoms differ, the largest is given. An NQR line leaves out the hyperfine field of that order, which would split it.", "The remaining notes are on the crystal's structure and ground state.", "In our tests on oxides of divalent Mn or Ni, the gap in r²SCAN with a U was mostly too narrow, by up to 1.8 eV.", "r²SCAN+U can choose the wrong magnetic order, or give one to a crystal that really has none."], "caution": "The crystal's structure or ground state is in some doubt; see the notes after the results.", "structure": {"cell": {"a": 6.108, "c": 7.983}, "sites": [["Rb", "2a", 0, 0, 0], ["Rb", "2c", 0, 0.5, 0.25], ["Mn", "2b", 0, 0, 0.5], ["Sn", "2d", 0, 0.5, 0.75], ["O", "8g", 0.1352, 0.2627, 0.6202]], "relaxed_in": "r²SCAN+U (U = 1.7 eV on Mn)", "starting_structure": "a calculated one from the Alexandria database"}, "values": {"sites": {"Rb1": {"Vzz_1e21_V_per_m2": 5.44, "asymmetry": 0.0, "isotope": "87Rb", "quadrupole_coupling_size_MHz": 17.6, "highest_NQR_line_MHz": 8.78}, "Rb2": {"Vzz_1e21_V_per_m2": 2.55, "asymmetry": 0.0, "isotope": "87Rb", "quadrupole_coupling_size_MHz": 8.23, "highest_NQR_line_MHz": 4.12}, "Mn": {"Vzz_1e21_V_per_m2": 4.4, "asymmetry": 0.0, "Vzz_axis": "along c", "isotope": "55Mn", "quadrupole_coupling_size_MHz": 35.1, "highest_NQR_line_MHz": 10.5}, "Sn": {"Vzz_1e21_V_per_m2": 4.83, "asymmetry": 0.01}, "O": {"Vzz_1e21_V_per_m2": 8.51, "asymmetry": 0.04, "isotope": "17O", "quadrupole_coupling_size_MHz": 5.27, "highest_NQR_line_MHz": 1.58}}}, "ground_state": {"method": "r²SCAN+U", "program": "dft", "energy_above_hull_meV_per_atom": 30, "magnetic_order": "antiferromagnetic", "kind_of_order_is_decided_in_this_method": false}, "notes_on_the_results": {"notes": ["By Löwdin's projections, Mn's d orbitals hold 5.25 electrons, and dxy + dx²−y² − (dxz + dyz)/2 − dz² is +0.02, with z along the axis of Vzz. These counts move charge from anions to cations, so they compare only between sites with like neighbours, and to about 0.03 electron. A positive imbalance makes Vzz more positive, but uneven p orbitals, which aren't counted, often outweigh it.", "The remaining notes are on the crystal's structure and ground state.", "The magnetic order is undecided, since the lowest states are too close to rank with confidence.", "The gap depends on the order: in r²SCAN+U and on the same k-points, another state, with a net moment of 5.0 μB per formula unit, has a gap that is 0.31 eV narrower."]}, "run_times": {"this_property": ["r²SCAN+U single point with electric field gradients (16 atoms, 144 k-points, spin-polarised): 72 s on 16 vCPUs (Intel Xeon).", "r²SCAN+U single point (16 atoms, 144 k-points, spin-polarised): 24 s on 16 vCPUs (AMD EPYC).", "Together these used 26 vCPU-minutes."]}}